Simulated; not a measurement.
{"fragment": "SiH3OCH(CH3)2", "formula": "SiC3H10O", "face": "C54-TiSi₂(131)", "about": "Part of a network of reactions for the thermal atomic layer deposition of TiSi2 on itself. The slab was cut from the crystal at rev-vdW-DF2's lattice (a = 4.805, b = 8.267, c = 8.541 Å), and is 7.5 Å thick, with its lowest 50% of atoms held and Si and Ti outermost. In rev-vdW-DF2 its surface energy is 10% above that of the lowest face that was tried, (111), at chemical potentials midway between those of the film's equilibria with its two neighbouring solids. In rev-vdW-DF2's tests of this slab with Cl, CO and an adatom, a finer k-mesh than the energies' moved an energy of adsorption by up to 0.01 eV (0.8%), a wider cell (where the site was the same) by 0.008 eV (0.5%), and more held layers by 0.01 eV (0.7%), where the percentages are of those energies' mean size. By rev-vdW-DF2's static energies this ending would take up more Si even at the film's Si-poor limit, so a lone fragment here binds to a face that would probably be partly covered. The film is taken to be this form of the crystal, though it may grow in another, or be amorphous.", "method": "Plane-wave PAW DFT. rev-vdW-DF2 made the structures and vibrations, from starts that learned potentials proposed, and r²SCAN+rVV10, optB88-vdW and RPBE are single points on those structures. optB88-vdW is close kin to rev-vdW-DF2, so their agreement shows little, and RPBE has no dispersion, so it binds large fragments too weakly. A star marks what is adsorbed. Each fragment is alone in its cell on a clean face, where a film that grows is crowded and rough. Energies are electronic, with no zero-point energy unless they say so. The slab is Ti24Si48, with its lowest 36 atoms held, in a cell of 1.11 nm² by 25 Å, with a dipole correction. Its k-mesh is 2×2 shifted for structures and 3×3 shifted for energies, which are extrapolated from a Gaussian smearing of 0.2 eV. Each energy had a search for lower electronic states. rev-vdW-DF2's also tested for a magnet, and the other methods have spin only where it found one. Free molecules and solids were relaxed in rev-vdW-DF2 too, in cells and meshes of their own, and each method has one cutoff for them and the slab. Atoms count as bonded within 1.22 times the sum of their covalent radii plus 0.1 Å, and hollows of different stacking aren't told apart. Wavenumbers are with the slab held still, so by the reduced mass the stretch of a bond to one of its atoms is too low, by up to about half where that atom is much the lighter.", "search": "The learned potential PET-MAD relaxed 112 starts, which were made by bringing the free molecule down onto the face, and as that could put its centre on the slab, 72 more that were docked. It then tried 96 changes to the lowest. Another learned potential relaxed 144 more starts. DFT relaxed 6 of the proposed structures. Its state came from none of those searches' starts, but from a second search or a saddle's descent.", "known_errors": ["Against 9 binding energies of H, O and small molecules on Ru, Rh and Ir, derived from measurements, the mean absolute error was 0.33 eV (29% of the mean size) in rev-vdW-DF2, 0.49 (43%) in r²SCAN+rVV10, 0.33 (29%) in optB88-vdW and 0.29 (25%) in RPBE. In rev-vdW-DF2, all of them were too strong. RPBE's error is mostly that of NH₃ and two alkanes, which it binds too weakly or not at all. In rev-vdW-DF2, 7 differences between them of over 0.2 eV (0.61 on average) were 25% off, and 100% had the right sign. So rev-vdW-DF2 missed our pass mark (0.2 eV and 25%, with differences under 50% off and 85% right in sign). Trends between faces are barely tested. No measured case had a halogen, a precursor or a large ligand, or was on Mo or a compound.", "A random 75 early fragments were searched again, about three times as hard and from another seed. In rev-vdW-DF2 that found a state over 0.1 eV lower (3% of a mean formation energy) in 6 of them, by at most 0.8 eV. The larger ones among them had had about 50 to 65 starts on PET-MAD, where later ones have 112."], "adsorption_energy_eV": {"reaction": "SiH3OCH(CH3)2(g) → SiH3OCH(CH3)2*", "rev-vdW-DF2": -1.92, "r²SCAN+rVV10": -2.02, "optB88-vdW": -1.89, "RPBE": -0.71, "range": "1.31 eV, 80% of their mean size (0.13 eV without RPBE)", "signs": "agree"}, "formation_energy_eV": {"reaction": "3 CH4(g) + H2O(g) + SiH4(g) → SiH3OCH(CH3)2* + 4 H2(g)", "rev-vdW-DF2": -0.48, "r²SCAN+rVV10": -0.35, "optB88-vdW": -0.52, "RPBE": 1.4, "range": "1.92 eV, 279% of their mean size (0.17 eV without RPBE)", "signs": "differ, but only by RPBE's"}, "desorption": {"about": "Whole, by detailed balance with an ideal gas, assuming that every collision sticks with no barrier, on 15 sites a nm². It may react sooner. The adsorbate's atoms vibrate harmonically on a rigid slab, with imaginary modes and those under 50 cm⁻¹ raised to that, which understates the entropy of what is loosely bound.", "°C": [200, 300, 400], "rev-vdW-DF2_zero_point_change_on_adsorbing_eV": -0.02, "free_energy_of_adsorption_at_10_Pa_eV": {"rev-vdW-DF2": [-0.55, -0.26, 0.02], "r²SCAN+rVV10": [-0.64, -0.36, -0.08], "optB88-vdW": [-0.51, -0.23, 0.05], "RPBE": [0.67, 0.95, 1.23]}, "log10_rate_constant_per_s": {"rev-vdW-DF2": [-1.9, 1.6, 4.0], "r²SCAN+rVV10": [-2.9, 0.7, 3.3], "optB88-vdW": [-1.6, 1.9, 4.2], "RPBE": [11.0, 12.2, 13.1], "range": [13.9, 11.5, 9.8], "range_without_RPBE": [1.3, 1.2, 0.9]}}, "in_rev-vdW-DF2": {"bonded": "O to 1 Ti; Si to 2 Ti; H to 1 Ti", "bonds_to_the_slab_Å": {"O11–Ti(s)": [1.98], "Si12–Ti(s)": [2.6, 2.84], "H14–Ti(s)": [1.83]}, "own_bonds_Å": {"C1–C5": 1.52, "C5–C7": 1.52, "C5–O11": 1.47, "O11–Si12": 1.82, "Si12–H13": 1.5, "Si12–H14": 1.74, "Si12–H15": 1.51}, "bader_charge_e": -0.64, "bader_charges_e": {"C1": 0.02, "C5": 0.44, "C7": 0.02, "O11": -1.3, "Si12": 1.98}, "work_function_eV": {"clean": 4.38, "with_it": 3.94}, "d_band_centre_of_the_bonded_atoms_when_clean_eV": 1.09, "largest_move_of_a_slab_atom_Å": 0.23, "wavenumbers_cm-1": "33 64 79 92 130 154 224 234 265 287 386 410 415 442 519 553 791 811 829 879 891 908 915 923 1082 1125 1161 1313 1337 1351 1366 1425 1426 1435 1439 1450 2049 2084 2927 2933 2942 3001 3010 3017 3021", "poses_and_their_eV_above_it_on_the_structures_mesh": [["O to 1 Ti; Si to 2 Ti; H to 1 Ti", 0.0], ["O to 1 Ti; Si to 2 Si and 2 Ti; H to 1 Ti", 0.18], ["O to 1 Ti; Si to 1 Si and 1 Ti; H to 1 Ti (×2)", 0.2], ["O to 1 Ti; Si to 2 Si and 2 Ti; H to 1 Ti (×2)", 0.2]], "structure_Å": "C1 0.00 0.00 3.37; H2 0.88 -0.64 3.22; H3 0.08 0.47 4.36; H4 0.01 0.79 2.60; C5 -1.29 -0.80 3.28; H6 -1.29 -1.60 4.04; C7 -2.54 0.04 3.41; H8 -2.55 0.84 2.65; H9 -2.57 0.51 4.40; H10 -3.44 -0.57 3.28; O11 -1.31 -1.50 1.99; Si12 -0.92 -3.28 1.88; H13 0.21 -3.29 2.87; H14 -0.50 -4.80 1.15; H15 -2.13 -3.78 2.62; Ti(s) -1.47 -1.19 0.03; Ti(s) -0.58 -4.14 -0.55"}, "doubts": ["Some of these results are doubtful; see the notes after them."], "notes_on_the_results": {"doubts": ["In DFT 2 of its 6 starts didn't stay whole, and the lowest of those became CH3CH(CH3)O* + SiH3*, so this minimum may be a high and short-lived one, whose energy is no guide to how strongly the face binds it."]}, "run_times": ["a search for a fragment's poses with the learned potential PET-MAD (87 atoms): 1,244 s on 16 vCPUs (Intel Xeon).", "relaxations with a learned potential, and not DFT (87 atoms): 30 s on one shared H100.", "rev-vdW-DF2 relaxation of a slab, 7 runs (72 to 87 atoms): 31 to 281 s each on 16 vCPUs (AMD EPYC, Intel Xeon).", "rev-vdW-DF2 single point on a slab, with a search for lower electronic states, 3 runs (72 to 87 atoms): 14 to 344 s each on 16 vCPUs (AMD EPYC).", "r²SCAN+rVV10 single point on a slab, with a search for lower electronic states, 2 runs (72 to 87 atoms): 104 to 381 s each on 16 vCPUs (AMD EPYC, Intel Xeon).", "optB88-vdW single point on a slab, with a search for lower electronic states, 2 runs (72 to 87 atoms): 31 to 46 s each on 16 vCPUs (AMD EPYC).", "RPBE single point on a slab, with a search for lower electronic states, 2 runs (72 to 87 atoms): 40 to 41 s each on 16 vCPUs (Intel Xeon).", "rev-vdW-DF2 force constants of an adsorbate by finite differences in the DFT code, 3 runs (87 atoms): 313 to 869 s each on 16 vCPUs (AMD EPYC, Intel Xeon)."]}